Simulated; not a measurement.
{"formula": "MgZnSe2", "space_group": "R3m", "property": "Seebeck coefficient against doping and temperature", "of": {"carriers": "holes"}, "method": {"name": "Boltzmann equation at a constant relaxation time, on HSE06's bands with spin–orbit coupling, as our own script fitted them to its levels and r²SCAN's", "program": "The DFT code and BoltzTraP2 26.3.1", "known_error": "In our only tests with gaps over 1 eV in r²SCAN, on three oxides and TiCoSb, whose gaps reach 2.2 eV, it fell short of all 14 measured coefficients, typically by a third."}, "notes": ["BoltzTraP2 interpolated the bands from 139 k-points that symmetry leaves distinct, and misses further points near the edges by about 1 meV.", "Each mass is that of one parabolic band with as many holes and the same conductivity or Seebeck coefficient.", "The values without an axis are for grains of all orientations side by side.", "While one sign of carrier conducts, the coefficient depends on how the relaxation time changes with energy, and not on its length. The second set of values has scattering in proportion to the density of states, which in doped crystals missed measurements by more, nearly always falling short, and sometimes had the wrong sign.", "Doping only moves the Fermi level in the static crystal's bands, which is crude at 10²¹ per cm³. Phonon drag and polarons are left out, and whether the crystal can be so doped or so heated isn't calculated.", "The remaining notes are on the crystal's structure and ground state.", "The gap in r²SCAN+rVV10 is typically 20 to 30% too narrow, by our tests."], "caution": "Some of these results are doubtful; see the notes after them.", "structure": {"cell": {"a": 4.084, "c": 20.106}, "sites": [["Mg", "3a", 0, 0, 0], ["Zn", "3a", 0, 0, 0.5001], ["Se", "3a", 0, 0, 0.1279], ["Se", "3a", 0, 0, 0.6216]], "relaxed_in": "r²SCAN+rVV10", "starting_structure": "a calculated one from the Alexandria database"}, "values": {"net_doping_per_cm3": [1e+18, 1e+19, 1e+20, 1e+21], "seebeck_coefficient_microvolt_per_K": {"300 K": [517, 324, 158, 52], "600 K": [635, 438, 249, 101], "900 K": [702, 504, 311, 144]}, "seebeck_coefficient_with_scattering_by_density_of_states_microvolt_per_K": {"300 K": [411, 224, 91, 23], "600 K": [543, 347, 169, 51], "900 K": [615, 418, 228, 81]}, "seebeck_coefficient_by_axis_microvolt_per_K": {"a": {"300 K": [509, 317, 155, 51], "600 K": [631, 434, 246, 99], "900 K": [699, 501, 307, 141]}, "c": {"300 K": [556, 360, 172, 55], "600 K": [651, 453, 260, 108], "900 K": [715, 517, 322, 155]}}, "conductivity_over_relaxation_time_1e18_per_ohm_m_s": {"300 K": [0.033, 0.32, 3.0, 24], "600 K": [0.028, 0.28, 2.7, 23], "900 K": [0.025, 0.25, 2.5, 22]}, "conductivity_over_relaxation_time_by_axis_1e18_per_ohm_m_s": {"a": {"300 K": [0.041, 0.4, 3.5, 28], "600 K": [0.033, 0.33, 3.2, 27], "900 K": [0.03, 0.3, 2.9, 25]}, "c": {"300 K": [0.017, 0.17, 1.8, 16], "600 K": [0.017, 0.17, 1.8, 16], "900 K": [0.017, 0.17, 1.7, 16]}}, "fermi_level_below_the_valence_band_top_eV": {"300 K": [-0.08, -0.02, 0.06, 0.23], "600 K": [-0.24, -0.12, 0.01, 0.21], "900 K": [-0.42, -0.24, -0.05, 0.19]}, "conductivity_mass_in_electron_masses": {"300 K": [0.86, 0.88, 0.95, 1.2], "600 K": [1.0, 1.0, 1.0, 1.2], "900 K": [1.1, 1.1, 1.1, 1.3]}, "seebeck_mass_in_electron_masses": {"300 K": [1.2, 1.2, 1.4, 1.7], "600 K": [1.5, 1.5, 1.6, 1.8], "900 K": [1.7, 1.7, 1.7, 1.9]}, "highest_power_factor_over_relaxation_time_1e10_W_per_m_K2_s": {"300 K": 8.0, "600 K": 24, "900 K": 46}, "doping_at_that_power_factor_per_cm3": {"300 K": 2e+20, "600 K": 7e+20, "900 K": 1e+21}, "seebeck_coefficient_at_that_power_factor_microvolt_per_K": {"300 K": 110, "600 K": 122, "900 K": 144}, "gap_of_these_bands_eV": 2.63}, "ground_state": {"method": "r²SCAN+rVV10", "program": "dft", "energy_above_hull_meV_per_atom": 32, "magnetic_order": "none"}, "notes_on_the_results": {"notes": ["The bands are r²SCAN's, corrected by a fit to HSE06's own levels at 58 k-points. Near the edges the fit misses a point that is left out of it by about 1 meV, on average.", "The bands have a gap of 2.63 eV, against a gap of 2.15 eV in r²SCAN with spin–orbit coupling.", "Within 0.3 eV of their top, the valence bands have maxima at Γ (one valley) and at Γ (one valley, 0.04 eV lower).", "The highest power factor is sought among the dopings of 10¹⁷ to 10²¹ per cm³ that give the coefficient the carriers' own sign, and leave the Fermi level within 0.5 eV of the gap. At 900 K it is still rising at one of those limits.", "The remaining notes are on the crystal's structure and ground state.", "Another structure of this formula, one from Alexandria in space group Pna2_1, lies 8 meV per atom below the crystal."]}, "run_times": {"this_property": ["r²SCAN single point, 2 runs (4 atoms): 5 s (108 k-points) and 8 s (500 k-points) on 4 vCPUs (AMD EPYC).", "r²SCAN single point with band energies, 2 runs (4 atoms, 108 k-points): 4 s (bands at 3 k-points) and 6 s (bands at 68 k-points) on 4 vCPUs (AMD EPYC).", "r²SCAN+SOC single point with band energies, 5 runs (4 atoms, 108 k-points): from 11 s (bands at 8 k-points) to 30 s (bands at 80 k-points) on 4 vCPUs (AMD EPYC), summing to 86 s.", "Gaussian-process model of a hybrid's correction to the bands, 3 runs: 2 s each on 4 vCPUs (AMD EPYC), summing to 6 s.", "HSE06+SOC single point with band energies, 2 runs (4 atoms, 64 k-points, light settings): 60 s (bands at 20 k-points) and 67 s (bands at 28 k-points) on 16 vCPUs (AMD EPYC).", "BoltzTraP2, band interpolation and Boltzmann transport (4 atoms, 12 bands, 139 irreducible k-points): 19 s on 4 vCPUs (AMD EPYC).", "BoltzTraP2, band interpolation and search for valleys (4 atoms, 12 bands, 139 irreducible k-points): 19 s on 4 vCPUs (AMD EPYC).", "Together these used 44 vCPU-minutes."]}}